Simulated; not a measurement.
{"material": "amorphous Hf₀.₆In₀.₄O₁.₈ on GaN", "family": "amorphous insulators on GaN and silicon carbide", "design": {"channel": "GaN", "host": "Hf", "guest": "In", "share": 0.4, "nitrogen": 0}, "what": "one periodic stack of amorphous Hf₀.₆In₀.₄O₁.₈ and GaN(0001), with two interfaces", "formula": "Ga120Hf24In16H18N120O81", "method": "Quenched from the melt with the learned potential PET-MAD, and partly relaxed in r²SCAN with the channel's inner planes held. The barriers use this stack's line-up, HSE06 edges for the channel, and dielectric-dependent PBE0 edges for the vibrating glass. The channel is two mirrored halves, whose backs are capped with hydrogen and face each other across a gap.", "check_against_measurements": {"summary": "Barriers for holes were compared with 18 photoemission values from three groups, mostly of simple oxides on GaN. A change of insulator within one group's values was 0.63 eV off, against 1.03 eV for predicting no change, but among the metal oxides alone it was hardly better than predicting no change. Barriers for electrons failed the same check (1.6 eV off, no better than no change), and oxynitrides, the interface's own dipole and the other properties are unchecked.", "properties": {"barrier for holes": {"bar": "missed, with an error in a change of 0.63 eV, where 0.5 was allowed and predicting no change gives 1.03", "least_change_taken_as_resolved": "0.65 eV"}}, "failed": {"barrier for electrons": "an error in a change of 1.63 eV, against a bar of 0.50 and 1.60 for predicting no change"}}, "known_limit": "Against 12 measured cases on GaN and SiC, ten of this method's conduction edges were within about 0.8 eV, as often high as low. MgO's was about 3 eV too low, and that of an oxide of Al and Ti 1.5 eV too high. So a change in the barrier for electrons between insulators was no better than predicting none.", "caveats": ["By our own rule, a cell is partly crystallised if its cations' strongest Bragg peak is over half a perfect crystal's. Glassy ones have 0.15 to 0.4 of it, and some lie between.", "The hybrid's gaps of these glasses can miss those of real films by about 2 eV either way. Silica's is 9.9 eV against a measured 8.9 (Afanas'ev and Stesmans, 2000), and MgO's barriers on GaN are 2.3 eV for holes and 0.1 for electrons, against a measured 1.2 and 2.8 (Supardan and colleagues, 2019)."], "against_photoemission": "This very pair wasn't compared. In the check's HfO₂ on GaN, the barrier for holes is 0.31 eV above the median of 2 series of measurements (whose values span 1.3 eV). This design may miss by another amount.", "quench_ps": 13.8, "partly_crystallised": false, "strongest_bragg_peak_of_the_cations": 0.325, "barriers_ev": {"electrons": 0.049, "holes": 1.325}, "r2scan_gap_at_one_k_point_ev": 2.33, "largest_force_left_ev_angstrom": 0.132, "structure_from_learned_potential": {"lattice_angstrom": [[9.567, 5.524, 0.0], [-9.567, 5.524, 0.0], [0.0, 0.0, 46.043]], "sites_fractional": [["Ga", 0.9964, 0.4985, 0.6089], ["Ga", 0.1605, 0.829, 0.6128], ["Ga", 0.0006, 0.0073, 0.6104], ["Ga", 0.1694, 0.3354, 0.6058], ["Ga", 0.3309, 0.6633, 0.6097], ["Ga", 0.336, 0.1722, 0.6094], ["Ga", 0.5042, 0.5083, 0.6082], ["Ga", 0.6708, 0.8404, 0.6107], ["Ga", 0.4943, 0.9958, 0.6067], ["Ga", 0.6633, 0.3317, 0.6084], ["Ga", 0.8315, 0.6671, 0.6104], ["Ga", 0.8262, 0.1671, 0.6084], ["N", 0.1642, 0.6667, 0.5958], ["N", 0.3255, 0.9982, 0.5965], ["N", 0.1682, 0.1668, 0.5946], ["N", 0.3369, 0.5038, 0.594], ["N", 0.4996, 0.8301, 0.5957], ["N", 0.5002, 0.3375, 0.5948], ["N", 0.672, 0.6756, 0.5952], ["N", 0.8345, 0.0048, 0.5952], ["N", 0.6605, 0.1654, 0.594], ["N", 0.8302, 0.5001, 0.5957], ["N", 0.9991, 0.8367, 0.5976], ["N", 0.9971, 0.3323, 0.5953], ["Ga", 0.1667, 0.6673, 0.5535], ["Ga", 0.331, 0.9993, 0.5535], ["Ga", 0.1668, 0.1658, 0.5527], ["Ga", 0.3346, 0.5014, 0.5523], ["Ga", 0.5004, 0.832, 0.5532], ["Ga", 0.4998, 0.3338, 0.5528], ["Ga", 0.668, 0.6685, 0.5532], ["Ga", 0.8335, 0.0002, 0.5531], ["Ga", 0.6661, 0.1667, 0.5522], ["Ga", 0.8328, 0.5003, 0.5532], ["Ga", 0.0004, 0.834, 0.5542], ["Ga", 0.9991, 0.3331, 0.5528], ["N", 0.0, 0.5, 0.5391], ["N", 0.1667, 0.8333, 0.5391], ["N", 0.0, 0.0, 0.5391], ["N", 0.1667, 0.3333, 0.5391], ["N", 0.3333, 0.6667, 0.5391], ["N", 0.3333, 0.1667, 0.5391], ["N", 0.5, 0.5, 0.5391], ["N", 0.6667, 0.8333, 0.5391], ["N", 0.5, 0.0, 0.5391], ["N", 0.6667, 0.3333, 0.5391], ["N", 0.8333, 0.6667, 0.5391], ["N", 0.8333, 0.1667, 0.5391], ["Ga", 0.0, 0.5, 0.4966], ["Ga", 0.1667, 0.8333, 0.4966], ["Ga", 0.0, 0.0, 0.4966], ["Ga", 0.1667, 0.3333, 0.4966], ["Ga", 0.3333, 0.6667, 0.4966], ["Ga", 0.3333, 0.1667, 0.4966], ["Ga", 0.5, 0.5, 0.4966], ["Ga", 0.6667, 0.8333, 0.4966], ["Ga", 0.5, 0.0, 0.4966], ["Ga", 0.6667, 0.3333, 0.4966], ["Ga", 0.8333, 0.6667, 0.4966], ["Ga", 0.8333, 0.1667, 0.4966], ["N", 0.1667, 0.6667, 0.4827], ["N", 0.3333, 1.0, 0.4827], ["N", 0.1667, 0.1667, 0.4827], ["N", 0.3333, 0.5, 0.4827], ["N", 0.5, 0.8333, 0.4827], ["N", 0.5, 0.3333, 0.4827], ["N", 0.6667, 0.6667, 0.4827], ["N", 0.8333, 1.0, 0.4827], ["N", 0.6667, 0.1667, 0.4827], ["N", 0.8333, 0.5, 0.4827], ["N", 0.0, 0.8333, 0.4827], ["N", 1.0, 0.3333, 0.4827], ["Ga", 0.1667, 0.6667, 0.4402], ["Ga", 0.3333, 1.0, 0.4402], ["Ga", 0.1667, 0.1667, 0.4402], ["Ga", 0.3333, 0.5, 0.4402], ["Ga", 0.5, 0.8333, 0.4402], ["Ga", 0.5, 0.3333, 0.4402], ["Ga", 0.6667, 0.6667, 0.4402], ["Ga", 0.8333, 1.0, 0.4402], ["Ga", 0.6667, 0.1667, 0.4402], ["Ga", 0.8333, 0.5, 0.4402], ["Ga", 0.0, 0.8333, 0.4402], ["Ga", 1.0, 0.3333, 0.4402], ["N", 0.0, 0.5, 0.4263], ["N", 0.1667, 0.8333, 0.4263], ["N", 0.0, 0.0, 0.4263], ["N", 0.1667, 0.3333, 0.4263], ["N", 0.3333, 0.6667, 0.4263], ["N", 0.3333, 0.1667, 0.4263], ["N", 0.5, 0.5, 0.4263], ["N", 0.6667, 0.8333, 0.4263], ["N", 0.5, 0.0, 0.4263], ["N", 0.6667, 0.3333, 0.4263], ["N", 0.8333, 0.6667, 0.4263], ["N", 0.8333, 0.1667, 0.4263], ["Ga", 0.0, 0.5, 0.3837], ["Ga", 0.1667, 0.8333, 0.3837], ["Ga", 0.0, 0.0, 0.3837], ["Ga", 0.1667, 0.3333, 0.3837], ["Ga", 0.3333, 0.6667, 0.3837], ["Ga", 0.3333, 0.1667, 0.3837], ["Ga", 0.5, 0.5, 0.3837], ["Ga", 0.6667, 0.8333, 0.3837], ["Ga", 0.5, 0.0, 0.3837], ["Ga", 0.6667, 0.3333, 0.3837], ["Ga", 0.8333, 0.6667, 0.3837], ["Ga", 0.8333, 0.1667, 0.3837], ["N", 0.1667, 0.6667, 0.3698], ["N", 0.3333, 1.0, 0.3698], ["N", 0.1667, 0.1667, 0.3698], ["N", 0.3333, 0.5, 0.3698], ["N", 0.5, 0.8333, 0.3698], ["N", 0.5, 0.3333, 0.3698], ["N", 0.6667, 0.6667, 0.3698], ["N", 0.8333, 1.0, 0.3698], ["N", 0.6667, 0.1667, 0.3698], ["N", 0.8333, 0.5, 0.3698], ["N", 0.0, 0.8333, 0.3698], ["N", 1.0, 0.3333, 0.3698], ["H", 0.3333, 1.0, 0.3477], ["H", 0.1667, 0.1667, 0.3477], ["H", 0.3333, 0.5, 0.3477], ["H", 0.5, 0.8333, 0.3477], ["H", 0.6667, 0.6667, 0.3477], ["H", 0.6667, 0.1667, 0.3477], ["H", 0.8333, 0.5, 0.3477], ["H", 0.0, 0.8333, 0.3477], ["H", 1.0, 0.3333, 0.3477], ["Ga", 0.9994, 0.4984, 0.9994], ["Ga", 0.1652, 0.8346, 0.9996], ["Ga", 0.9948, 0.9987, 0.0004], ["Ga", 0.1654, 0.3331, 0.0013], ["Ga", 0.3298, 0.6637, 0.0004], ["Ga", 0.3316, 0.1659, 0.0009], ["Ga", 0.4996, 0.4996, 0.9987], ["Ga", 0.6664, 0.8347, 0.002], ["Ga", 0.4971, 1.0, 0.9989], ["Ga", 0.6687, 0.3305, 0.9995], ["Ga", 0.8297, 0.6639, 0.9987], ["Ga", 0.8324, 0.1657, 0.0005], ["N", 0.1645, 0.6662, 0.0137], ["N", 0.3306, 0.9993, 0.0142], ["N", 0.164, 0.1648, 0.0143], ["N", 0.3345, 0.4983, 0.0142], ["N", 0.4968, 0.8328, 0.0135], ["N", 0.5012, 0.3337, 0.0128], ["N", 0.6651, 0.6655, 0.0136], ["N", 0.8314, 0.0005, 0.0151], ["N", 0.6651, 0.164, 0.014], ["N", 0.8334, 0.4992, 0.0137], ["N", 0.9954, 0.832, 0.0134], ["N", 0.9982, 0.333, 0.0141], ["Ga", 0.1662, 0.6666, 0.0561], ["Ga", 0.333, 0.9996, 0.0562], ["Ga", 0.1663, 0.1662, 0.0565], ["Ga", 0.3342, 0.4999, 0.0564], ["Ga", 0.4993, 0.8336, 0.0561], ["Ga", 0.5006, 0.3338, 0.0558], ["Ga", 0.6668, 0.666, 0.0561], ["Ga", 0.8335, 0.0004, 0.0569], ["Ga", 0.6663, 0.1662, 0.0561], ["Ga", 0.8336, 0.5, 0.0559], ["Ga", 0.9992, 0.8329, 0.0559], ["Ga", 0.9996, 0.3336, 0.0564], ["N", 0.0, 0.5, 0.0703], ["N", 0.1667, 0.8333, 0.0703], ["N", 0.0, 0.0, 0.0703], ["N", 0.1667, 0.3333, 0.0703], ["N", 0.3333, 0.6667, 0.0703], ["N", 0.3333, 0.1667, 0.0703], ["N", 0.5, 0.5, 0.0703], ["N", 0.6667, 0.8333, 0.0703], ["N", 0.5, 0.0, 0.0703], ["N", 0.6667, 0.3333, 0.0703], ["N", 0.8333, 0.6667, 0.0703], ["N", 0.8333, 0.1667, 0.0703], ["Ga", 0.0, 0.5, 0.1128], ["Ga", 0.1667, 0.8333, 0.1128], ["Ga", 0.0, 0.0, 0.1128], ["Ga", 0.1667, 0.3333, 0.1128], ["Ga", 0.3333, 0.6667, 0.1128], ["Ga", 0.3333, 0.1667, 0.1128], ["Ga", 0.5, 0.5, 0.1128], ["Ga", 0.6667, 0.8333, 0.1128], ["Ga", 0.5, 0.0, 0.1128], ["Ga", 0.6667, 0.3333, 0.1128], ["Ga", 0.8333, 0.6667, 0.1128], ["Ga", 0.8333, 0.1667, 0.1128], ["N", 0.1667, 0.6667, 0.1267], ["N", 0.3333, 1.0, 0.1267], ["N", 0.1667, 0.1667, 0.1267], ["N", 0.3333, 0.5, 0.1267], ["N", 0.5, 0.8333, 0.1267], ["N", 0.5, 0.3333, 0.1267], ["N", 0.6667, 0.6667, 0.1267], ["N", 0.8333, 1.0, 0.1267], ["N", 0.6667, 0.1667, 0.1267], ["N", 0.8333, 0.5, 0.1267], ["N", 0.0, 0.8333, 0.1267], ["N", 1.0, 0.3333, 0.1267], ["Ga", 0.1667, 0.6667, 0.1692], ["Ga", 0.3333, 1.0, 0.1692], ["Ga", 0.1667, 0.1667, 0.1692], ["Ga", 0.3333, 0.5, 0.1692], ["Ga", 0.5, 0.8333, 0.1692], ["Ga", 0.5, 0.3333, 0.1692], ["Ga", 0.6667, 0.6667, 0.1692], ["Ga", 0.8333, 1.0, 0.1692], ["Ga", 0.6667, 0.1667, 0.1692], ["Ga", 0.8333, 0.5, 0.1692], ["Ga", 0.0, 0.8333, 0.1692], ["Ga", 1.0, 0.3333, 0.1692], ["N", 0.0, 0.5, 0.1831], ["N", 0.1667, 0.8333, 0.1831], ["N", 0.0, 0.0, 0.1831], ["N", 0.1667, 0.3333, 0.1831], ["N", 0.3333, 0.6667, 0.1831], ["N", 0.3333, 0.1667, 0.1831], ["N", 0.5, 0.5, 0.1831], ["N", 0.6667, 0.8333, 0.1831], ["N", 0.5, 0.0, 0.1831], ["N", 0.6667, 0.3333, 0.1831], ["N", 0.8333, 0.6667, 0.1831], ["N", 0.8333, 0.1667, 0.1831], ["Ga", 0.0, 0.5, 0.2256], ["Ga", 0.1667, 0.8333, 0.2256], ["Ga", 0.0, 0.0, 0.2256], ["Ga", 0.1667, 0.3333, 0.2256], ["Ga", 0.3333, 0.6667, 0.2256], ["Ga", 0.3333, 0.1667, 0.2256], ["Ga", 0.5, 0.5, 0.2256], ["Ga", 0.6667, 0.8333, 0.2256], ["Ga", 0.5, 0.0, 0.2256], ["Ga", 0.6667, 0.3333, 0.2256], ["Ga", 0.8333, 0.6667, 0.2256], ["Ga", 0.8333, 0.1667, 0.2256], ["N", 0.1667, 0.6667, 0.2395], ["N", 0.3333, 1.0, 0.2395], ["N", 0.1667, 0.1667, 0.2395], ["N", 0.3333, 0.5, 0.2395], ["N", 0.5, 0.8333, 0.2395], ["N", 0.5, 0.3333, 0.2395], ["N", 0.6667, 0.6667, 0.2395], ["N", 0.8333, 1.0, 0.2395], ["N", 0.6667, 0.1667, 0.2395], ["N", 0.8333, 0.5, 0.2395], ["N", 0.0, 0.8333, 0.2395], ["N", 1.0, 0.3333, 0.2395], ["H", 0.3333, 1.0, 0.2617], ["H", 0.1667, 0.1667, 0.2617], ["H", 0.3333, 0.5, 0.2617], ["H", 0.5, 0.8333, 0.2617], ["H", 0.6667, 0.6667, 0.2617], ["H", 0.6667, 0.1667, 0.2617], ["H", 0.8333, 0.5, 0.2617], ["H", 0.0, 0.8333, 0.2617], ["H", 1.0, 0.3333, 0.2617], ["O", 0.8424, 0.6608, 0.6511], ["O", 0.1393, 0.79, 0.6532], ["O", 0.8026, 0.1517, 0.7913], ["O", 0.9435, 0.3539, 0.7418], ["O", 0.6757, 0.8458, 0.9616], ["O", 0.5385, 0.6817, 0.8309], ["Hf", 0.5259, 0.3805, 0.6725], ["O", 0.7239, 0.1035, 0.9079], ["O", 0.6402, 0.8371, 0.9054], ["O", 0.2085, 0.0427, 0.9115], ["Hf", 0.0667, 0.9532, 0.878], ["O", 0.0029, 0.769, 0.9], ["Hf", 0.4281, 0.5888, 0.8658], ["O", 0.1478, 0.643, 0.9139], ["O", 0.0009, 0.3525, 0.9082], ["Hf", 0.7908, 0.5967, 0.7396], ["Hf", 0.8595, 0.065, 0.6769], ["O", 0.7107, 0.8735, 0.6506], ["Hf", 0.1794, 0.4805, 0.9313], ["In", 0.1409, 0.5372, 0.7439], ["In", 0.3822, 0.1206, 0.7311], ["O", 0.8295, 0.4768, 0.7079], ["O", 0.9576, 0.7471, 0.765], ["O", 0.0021, 0.0479, 0.7572], ["O", 0.4016, 0.9428, 0.8998], ["O", 0.9803, 0.4828, 0.6491], ["O", 0.3627, 0.3746, 0.6943], ["O", 0.806, 0.9023, 0.8052], ["O", 0.0345, 0.2412, 0.6899], ["Hf", 0.0313, 0.9312, 0.7297], ["O", 0.0011, 0.0694, 0.8504], ["O", 0.1473, 0.8298, 0.96], ["O", 0.3517, 0.2109, 0.6496], ["O", 0.8197, 0.4898, 0.9101], ["O", 0.1156, 0.3289, 0.7947], ["O", 0.7136, 0.4184, 0.764], ["In", 0.5086, 0.6865, 0.9388], ["Hf", 0.8455, 0.0821, 0.8277], ["Hf", 0.2286, 0.7575, 0.8788], ["O", 0.1863, 0.0711, 0.7043], ["O", 0.3162, 0.1653, 0.9603], ["O", 0.2101, 0.9454, 0.7479], ["Hf", 0.6044, 0.1287, 0.6722], ["O", 0.1227, 0.9244, 0.8046], ["In", 0.8721, 0.587, 0.8692], ["O", 0.3233, 0.636, 0.9611], ["O", 0.5522, 0.0986, 0.7512], ["O", 0.6314, 0.5473, 0.7025], ["Hf", 0.3946, 0.0745, 0.9312], ["Hf", 0.6257, 0.4041, 0.8053], ["O", 0.6556, 0.6616, 0.7492], ["Hf", 0.1837, 0.8031, 0.7788], ["In", 0.7326, 0.2801, 0.7326], ["In", 0.49, 0.878, 0.7348], ["O", 0.2399, 0.4218, 0.7392], ["O", 0.7799, 0.1502, 0.6476], ["Hf", 0.1531, 0.1609, 0.9375], ["O", 0.9414, 0.7388, 0.7091], ["Hf", 0.6066, 0.7202, 0.7912], ["O", 0.9445, 0.2861, 0.8432], ["O", 0.5798, 0.8731, 0.774], ["Hf", 0.0046, 0.6731, 0.9378], ["In", 0.4925, 0.3227, 0.8702], ["O", 0.6359, 0.3033, 0.6484], ["Hf", 0.8064, 0.0017, 0.9341], ["In", 0.1362, 0.4574, 0.6705], ["In", 0.3167, 0.8007, 0.6734], ["In", 0.3155, 0.0525, 0.826], ["Hf", 0.3076, 0.369, 0.7807], ["O", 0.4252, 0.5705, 0.7727], ["O", 0.3565, 0.5936, 0.9068], ["O", 0.5221, 0.2548, 0.9104], ["O", 0.9798, 0.0193, 0.9605], ["O", 0.4748, 0.9754, 0.6463], ["O", 0.4719, 0.7071, 0.7097], ["O", 0.0658, 0.5988, 0.853], ["O", 0.3123, 0.6422, 0.6495], ["O", 0.7339, 0.6243, 0.8012], ["O", 0.5447, 0.517, 0.8859], ["Hf", 0.1906, 0.2033, 0.674], ["O", 0.3559, 0.9109, 0.8027], ["O", 0.8562, 0.9152, 0.7024], ["O", 0.7295, 0.1127, 0.7026], ["O", 0.2186, 0.3184, 0.9083], ["O", 0.9141, 0.7782, 0.8501], ["O", 0.5514, 0.2441, 0.7015], ["O", 0.1989, 0.3507, 0.6447], ["O", 0.387, 0.2885, 0.7542], ["O", 0.6766, 0.3253, 0.9595], ["O", 0.8301, 0.1587, 0.9601], ["O", 0.015, 0.0564, 0.6498], ["In", 0.9672, 0.2051, 0.7612], ["O", 0.9752, 0.0542, 0.9067], ["Hf", 0.5742, 0.948, 0.8836], ["In", 0.8202, 0.308, 0.9314], ["O", 0.5151, 0.5149, 0.9575], ["O", 0.1624, 0.3291, 0.9612], ["O", 0.2369, 0.4605, 0.8491], ["O", 0.0062, 0.4967, 0.9583], ["O", 0.2984, 0.1804, 0.8555], ["Hf", 0.0894, 0.465, 0.8249], ["Hf", 0.9657, 0.6197, 0.678], ["Hf", 0.4564, 0.5406, 0.7268], ["O", 0.0992, 0.587, 0.7899], ["O", 0.6581, 0.0147, 0.8437], ["O", 0.6978, 0.4275, 0.8465], ["O", 0.2825, 0.7483, 0.7492], ["O", 0.827, 0.6418, 0.9585], ["O", 0.1373, 0.6068, 0.6986], ["Hf", 0.9156, 0.8083, 0.8079], ["O", 0.4797, 0.0125, 0.96], ["O", 0.4011, 0.7661, 0.8638], ["In", 0.7221, 0.7281, 0.676], ["O", 0.5307, 0.1922, 0.8127], ["In", 0.64, 0.4609, 0.9336], ["In", 0.0653, 0.2555, 0.877], ["In", 0.5747, 0.0428, 0.7949], ["O", 0.5542, 0.5367, 0.6468], ["O", 0.4463, 0.3932, 0.8119], ["O", 0.2028, 0.9033, 0.8595], ["O", 0.4315, 0.9658, 0.7006]]}, "structure_after_r2scan": {"lattice_angstrom": [[9.567, 5.524, 0.0], [-9.567, 5.524, 0.0], [0.0, 0.0, 46.043]], "sites_fractional": [["Ga", 0.0006, 0.4966, 0.6089], ["Ga", 0.1606, 0.8271, 0.6116], ["Ga", 0.002, 0.0036, 0.6108], ["Ga", 0.1697, 0.3321, 0.6085], ["Ga", 0.3356, 0.6665, 0.6091], ["Ga", 0.3384, 0.1698, 0.6092], ["Ga", 0.5044, 0.5044, 0.6103], ["Ga", 0.672, 0.8378, 0.6119], ["Ga", 0.4974, 0.9979, 0.6074], ["Ga", 0.6672, 0.3297, 0.6096], ["Ga", 0.8313, 0.6642, 0.6118], ["Ga", 0.8294, 0.1642, 0.6104], ["N", 0.1671, 0.6655, 0.5955], ["N", 0.3274, 0.9967, 0.5962], ["N", 0.1698, 0.1661, 0.5955], ["N", 0.3364, 0.5003, 0.5956], ["N", 0.5037, 0.8326, 0.5959], ["N", 0.5042, 0.3368, 0.5956], ["N", 0.6702, 0.6709, 0.5965], ["N", 0.8358, 0.0019, 0.5961], ["N", 0.6657, 0.165, 0.5948], ["N", 0.8334, 0.4988, 0.5964], ["N", 0.9976, 0.833, 0.5975], ["N", 0.9994, 0.3289, 0.596], ["Ga", 0.1669, 0.667, 0.5532], ["Ga", 0.3316, 0.9992, 0.5534], ["Ga", 0.1668, 0.1662, 0.5531], ["Ga", 0.3343, 0.5002, 0.5531], ["Ga", 0.5012, 0.8329, 0.5533], ["Ga", 0.5008, 0.3342, 0.5532], ["Ga", 0.6676, 0.6678, 0.5539], ["Ga", 0.8335, 0.0001, 0.5536], ["Ga", 0.6671, 0.1669, 0.5528], ["Ga", 0.8331, 0.5002, 0.5536], ["Ga", 0.9996, 0.8333, 0.5542], ["Ga", 0.9995, 0.3323, 0.5533], ["N", 0.0, 0.5, 0.5391], ["N", 0.1667, 0.8333, 0.5391], ["N", 0.0, 0.0, 0.5391], ["N", 0.1667, 0.3333, 0.5391], ["N", 0.3333, 0.6667, 0.5391], ["N", 0.3333, 0.1667, 0.5391], ["N", 0.5, 0.5, 0.5391], ["N", 0.6667, 0.8333, 0.5391], ["N", 0.5, 0.0, 0.5391], ["N", 0.6667, 0.3333, 0.5391], ["N", 0.8333, 0.6667, 0.5391], ["N", 0.8333, 0.1667, 0.5391], ["Ga", 0.0, 0.5, 0.4966], ["Ga", 0.1667, 0.8333, 0.4966], ["Ga", 0.0, 0.0, 0.4966], ["Ga", 0.1667, 0.3333, 0.4966], ["Ga", 0.3333, 0.6667, 0.4966], ["Ga", 0.3333, 0.1667, 0.4966], ["Ga", 0.5, 0.5, 0.4966], ["Ga", 0.6667, 0.8333, 0.4966], ["Ga", 0.5, 0.0, 0.4966], ["Ga", 0.6667, 0.3333, 0.4966], ["Ga", 0.8333, 0.6667, 0.4966], ["Ga", 0.8333, 0.1667, 0.4966], ["N", 0.1667, 0.6667, 0.4827], ["N", 0.3333, 1.0, 0.4827], ["N", 0.1667, 0.1667, 0.4827], ["N", 0.3333, 0.5, 0.4827], ["N", 0.5, 0.8333, 0.4827], ["N", 0.5, 0.3333, 0.4827], ["N", 0.6667, 0.6667, 0.4827], ["N", 0.8333, 1.0, 0.4827], ["N", 0.6667, 0.1667, 0.4827], ["N", 0.8333, 0.5, 0.4827], ["N", 0.0, 0.8333, 0.4827], ["N", 1.0, 0.3333, 0.4827], ["Ga", 0.1667, 0.6667, 0.4402], ["Ga", 0.3333, 1.0, 0.4402], ["Ga", 0.1667, 0.1667, 0.4402], ["Ga", 0.3333, 0.5, 0.4402], ["Ga", 0.5, 0.8333, 0.4402], ["Ga", 0.5, 0.3333, 0.4402], ["Ga", 0.6667, 0.6667, 0.4402], ["Ga", 0.8333, 1.0, 0.4402], ["Ga", 0.6667, 0.1667, 0.4402], ["Ga", 0.8333, 0.5, 0.4402], ["Ga", 0.0, 0.8333, 0.4402], ["Ga", 1.0, 0.3333, 0.4402], ["N", 0.0, 0.5, 0.4263], ["N", 0.1667, 0.8333, 0.4263], ["N", 0.0, 0.0, 0.4263], ["N", 0.1667, 0.3333, 0.4263], ["N", 0.3333, 0.6667, 0.4263], ["N", 0.3333, 0.1667, 0.4263], ["N", 0.5, 0.5, 0.4263], ["N", 0.6667, 0.8333, 0.4263], ["N", 0.5, 0.0, 0.4263], ["N", 0.6667, 0.3333, 0.4263], ["N", 0.8333, 0.6667, 0.4263], ["N", 0.8333, 0.1667, 0.4263], ["Ga", 0.0, 0.5, 0.3837], ["Ga", 0.1667, 0.8333, 0.3837], ["Ga", 0.0, 0.0, 0.3837], ["Ga", 0.1667, 0.3333, 0.3837], ["Ga", 0.3333, 0.6667, 0.3837], ["Ga", 0.3333, 0.1667, 0.3837], ["Ga", 0.5, 0.5, 0.3837], ["Ga", 0.6667, 0.8333, 0.3837], ["Ga", 0.5, 0.0, 0.3837], ["Ga", 0.6667, 0.3333, 0.3837], ["Ga", 0.8333, 0.6667, 0.3837], ["Ga", 0.8333, 0.1667, 0.3837], ["N", 0.1667, 0.6667, 0.3698], ["N", 0.3333, 1.0, 0.3698], ["N", 0.1667, 0.1667, 0.3698], ["N", 0.3333, 0.5, 0.3698], ["N", 0.5, 0.8333, 0.3698], ["N", 0.5, 0.3333, 0.3698], ["N", 0.6667, 0.6667, 0.3698], ["N", 0.8333, 1.0, 0.3698], ["N", 0.6667, 0.1667, 0.3698], ["N", 0.8333, 0.5, 0.3698], ["N", 0.0, 0.8333, 0.3698], ["N", 1.0, 0.3333, 0.3698], ["H", 0.3333, 1.0, 0.3477], ["H", 0.1667, 0.1667, 0.3477], ["H", 0.3333, 0.5, 0.3477], ["H", 0.5, 0.8333, 0.3477], ["H", 0.6667, 0.6667, 0.3477], ["H", 0.6667, 0.1667, 0.3477], ["H", 0.8333, 0.5, 0.3477], ["H", 0.0, 0.8333, 0.3477], ["H", 1.0, 0.3333, 0.3477], ["Ga", 0.0003, 0.4997, 0.9991], ["Ga", 0.1655, 0.836, 0.9998], ["Ga", 0.9969, 0.0007, 0.0006], ["Ga", 0.1669, 0.3345, 0.0001], ["Ga", 0.3297, 0.6645, 0.9994], ["Ga", 0.3332, 0.1672, 0.9993], ["Ga", 0.501, 0.5015, 0.9977], ["Ga", 0.6658, 0.8343, 0.002], ["Ga", 0.4969, 0.0014, 0.9978], ["Ga", 0.6676, 0.3322, 0.9984], ["Ga", 0.8307, 0.6648, 0.9989], ["Ga", 0.8317, 0.1661, 0.0001], ["N", 0.1653, 0.6672, 0.0134], ["N", 0.3321, 0.0016, 0.0137], ["N", 0.1667, 0.1671, 0.0136], ["N", 0.3353, 0.4998, 0.0135], ["N", 0.4964, 0.8339, 0.0129], ["N", 0.5011, 0.3351, 0.0122], ["N", 0.6654, 0.6658, 0.0135], ["N", 0.8318, 0.0014, 0.0147], ["N", 0.6649, 0.1657, 0.0133], ["N", 0.8334, 0.4988, 0.0133], ["N", 0.996, 0.8334, 0.0136], ["N", 0.9992, 0.3333, 0.0134], ["Ga", 0.1664, 0.6666, 0.056], ["Ga", 0.3334, 0.0003, 0.056], ["Ga", 0.1671, 0.1668, 0.0561], ["Ga", 0.3342, 0.5001, 0.0559], ["Ga", 0.4988, 0.8338, 0.0558], ["Ga", 0.5004, 0.334, 0.0554], ["Ga", 0.6666, 0.6658, 0.0561], ["Ga", 0.8335, 0.0006, 0.0568], ["Ga", 0.666, 0.1665, 0.0558], ["Ga", 0.8334, 0.4997, 0.0558], ["Ga", 0.9992, 0.833, 0.056], ["Ga", 0.9999, 0.3336, 0.0561], ["N", 0.0, 0.5, 0.0703], ["N", 0.1667, 0.8333, 0.0703], ["N", 0.0, 0.0, 0.0703], ["N", 0.1667, 0.3333, 0.0703], ["N", 0.3333, 0.6667, 0.0703], ["N", 0.3333, 0.1667, 0.0703], ["N", 0.5, 0.5, 0.0703], ["N", 0.6667, 0.8333, 0.0703], ["N", 0.5, 0.0, 0.0703], ["N", 0.6667, 0.3333, 0.0703], ["N", 0.8333, 0.6667, 0.0703], ["N", 0.8333, 0.1667, 0.0703], ["Ga", 0.0, 0.5, 0.1128], ["Ga", 0.1667, 0.8333, 0.1128], ["Ga", 0.0, 0.0, 0.1128], ["Ga", 0.1667, 0.3333, 0.1128], ["Ga", 0.3333, 0.6667, 0.1128], ["Ga", 0.3333, 0.1667, 0.1128], ["Ga", 0.5, 0.5, 0.1128], ["Ga", 0.6667, 0.8333, 0.1128], ["Ga", 0.5, 0.0, 0.1128], ["Ga", 0.6667, 0.3333, 0.1128], ["Ga", 0.8333, 0.6667, 0.1128], ["Ga", 0.8333, 0.1667, 0.1128], ["N", 0.1667, 0.6667, 0.1267], ["N", 0.3333, 1.0, 0.1267], ["N", 0.1667, 0.1667, 0.1267], ["N", 0.3333, 0.5, 0.1267], ["N", 0.5, 0.8333, 0.1267], ["N", 0.5, 0.3333, 0.1267], ["N", 0.6667, 0.6667, 0.1267], ["N", 0.8333, 1.0, 0.1267], ["N", 0.6667, 0.1667, 0.1267], ["N", 0.8333, 0.5, 0.1267], ["N", 0.0, 0.8333, 0.1267], ["N", 1.0, 0.3333, 0.1267], ["Ga", 0.1667, 0.6667, 0.1692], ["Ga", 0.3333, 1.0, 0.1692], ["Ga", 0.1667, 0.1667, 0.1692], ["Ga", 0.3333, 0.5, 0.1692], ["Ga", 0.5, 0.8333, 0.1692], ["Ga", 0.5, 0.3333, 0.1692], ["Ga", 0.6667, 0.6667, 0.1692], ["Ga", 0.8333, 1.0, 0.1692], ["Ga", 0.6667, 0.1667, 0.1692], ["Ga", 0.8333, 0.5, 0.1692], ["Ga", 0.0, 0.8333, 0.1692], ["Ga", 1.0, 0.3333, 0.1692], ["N", 0.0, 0.5, 0.1831], ["N", 0.1667, 0.8333, 0.1831], ["N", 0.0, 0.0, 0.1831], ["N", 0.1667, 0.3333, 0.1831], ["N", 0.3333, 0.6667, 0.1831], ["N", 0.3333, 0.1667, 0.1831], ["N", 0.5, 0.5, 0.1831], ["N", 0.6667, 0.8333, 0.1831], ["N", 0.5, 0.0, 0.1831], ["N", 0.6667, 0.3333, 0.1831], ["N", 0.8333, 0.6667, 0.1831], ["N", 0.8333, 0.1667, 0.1831], ["Ga", 0.0, 0.5, 0.2256], ["Ga", 0.1667, 0.8333, 0.2256], ["Ga", 0.0, 0.0, 0.2256], ["Ga", 0.1667, 0.3333, 0.2256], ["Ga", 0.3333, 0.6667, 0.2256], ["Ga", 0.3333, 0.1667, 0.2256], ["Ga", 0.5, 0.5, 0.2256], ["Ga", 0.6667, 0.8333, 0.2256], ["Ga", 0.5, 0.0, 0.2256], ["Ga", 0.6667, 0.3333, 0.2256], ["Ga", 0.8333, 0.6667, 0.2256], ["Ga", 0.8333, 0.1667, 0.2256], ["N", 0.1667, 0.6667, 0.2395], ["N", 0.3333, 1.0, 0.2395], ["N", 0.1667, 0.1667, 0.2395], ["N", 0.3333, 0.5, 0.2395], ["N", 0.5, 0.8333, 0.2395], ["N", 0.5, 0.3333, 0.2395], ["N", 0.6667, 0.6667, 0.2395], ["N", 0.8333, 1.0, 0.2395], ["N", 0.6667, 0.1667, 0.2395], ["N", 0.8333, 0.5, 0.2395], ["N", 0.0, 0.8333, 0.2395], ["N", 1.0, 0.3333, 0.2395], ["H", 0.3333, 1.0, 0.2617], ["H", 0.1667, 0.1667, 0.2617], ["H", 0.3333, 0.5, 0.2617], ["H", 0.5, 0.8333, 0.2617], ["H", 0.6667, 0.6667, 0.2617], ["H", 0.6667, 0.1667, 0.2617], ["H", 0.8333, 0.5, 0.2617], ["H", 0.0, 0.8333, 0.2617], ["H", 1.0, 0.3333, 0.2617], ["O", 0.8277, 0.6438, 0.6523], ["O", 0.1358, 0.7896, 0.6517], ["O", 0.8025, 0.1492, 0.7849], ["O", 0.9748, 0.348, 0.7431], ["O", 0.6732, 0.8436, 0.9617], ["O", 0.5935, 0.6982, 0.8349], ["Hf", 0.531, 0.3613, 0.6739], ["O", 0.7657, 0.1117, 0.903], ["O", 0.6499, 0.8388, 0.9052], ["O", 0.2226, 0.0546, 0.9086], ["Hf", 0.0623, 0.944, 0.8776], ["O", 0.9869, 0.7736, 0.9024], ["Hf", 0.4541, 0.5949, 0.8641], ["O", 0.1569, 0.6596, 0.9129], ["O", 0.9958, 0.3719, 0.9068], ["Hf", 0.8026, 0.5678, 0.7376], ["Hf", 0.8619, 0.0376, 0.6792], ["O", 0.706, 0.8595, 0.6521], ["Hf", 0.1782, 0.481, 0.9291], ["In", 0.145, 0.5449, 0.7413], ["In", 0.3995, 0.1215, 0.7358], ["O", 0.8418, 0.4584, 0.7066], ["O", 0.978, 0.7394, 0.7644], ["O", 0.0194, 0.0381, 0.7564], ["O", 0.4406, 0.9578, 0.897], ["O", 0.9999, 0.4822, 0.649], ["O", 0.3669, 0.3331, 0.6999], ["O", 0.827, 0.8971, 0.8022], ["O", 0.04, 0.1873, 0.699], ["Hf", 0.0419, 0.9115, 0.7302], ["O", 0.0029, 0.063, 0.8505], ["O", 0.1472, 0.833, 0.9604], ["O", 0.356, 0.2041, 0.6493], ["O", 0.8278, 0.4965, 0.9107], ["O", 0.1192, 0.287, 0.7959], ["O", 0.7456, 0.3992, 0.765], ["In", 0.5063, 0.6888, 0.9372], ["Hf", 0.8962, 0.1006, 0.816], ["Hf", 0.2648, 0.766, 0.8786], ["O", 0.194, 0.0394, 0.703], ["O", 0.3232, 0.1688, 0.9584], ["O", 0.2279, 0.9389, 0.7488], ["Hf", 0.6207, 0.1219, 0.6754], ["O", 0.1459, 0.9181, 0.805], ["In", 0.9092, 0.589, 0.8699], ["O", 0.3219, 0.6368, 0.9597], ["O", 0.5524, 0.0735, 0.7544], ["O", 0.6358, 0.5176, 0.7053], ["Hf", 0.4073, 0.0821, 0.9279], ["Hf", 0.6792, 0.4016, 0.807], ["O", 0.653, 0.6065, 0.7548], ["Hf", 0.2043, 0.7971, 0.7792], ["In", 0.7621, 0.2308, 0.7441], ["In", 0.5122, 0.8535, 0.7348], ["O", 0.2455, 0.4345, 0.7317], ["O", 0.7921, 0.1405, 0.6503], ["Hf", 0.158, 0.1634, 0.9357], ["O", 0.9519, 0.7205, 0.71], ["Hf", 0.6167, 0.6893, 0.793], ["O", 0.9651, 0.292, 0.8404], ["O", 0.5853, 0.8389, 0.7756], ["Hf", 0.006, 0.6777, 0.938], ["In", 0.5199, 0.3306, 0.8639], ["O", 0.6482, 0.2986, 0.65], ["Hf", 0.8101, 0.9968, 0.9352], ["In", 0.1739, 0.4846, 0.6704], ["In", 0.3148, 0.817, 0.6721], ["In", 0.3337, 0.0422, 0.8269], ["Hf", 0.3299, 0.3418, 0.8005], ["O", 0.4181, 0.5297, 0.7792], ["O", 0.3549, 0.5969, 0.9033], ["O", 0.5335, 0.2566, 0.9054], ["O", 0.9857, 0.0258, 0.9606], ["O", 0.4796, 0.9899, 0.647], ["O", 0.5086, 0.6768, 0.7129], ["O", 0.1087, 0.6008, 0.8529], ["O", 0.3329, 0.6616, 0.6493], ["O", 0.773, 0.6163, 0.8031], ["O", 0.5505, 0.5077, 0.887], ["Hf", 0.1955, 0.1802, 0.6758], ["O", 0.3712, 0.8939, 0.8059], ["O", 0.8445, 0.8812, 0.704], ["O", 0.7432, 0.0963, 0.7061], ["O", 0.1908, 0.3105, 0.9057], ["O", 0.943, 0.7738, 0.8488], ["O", 0.5454, 0.2198, 0.7025], ["O", 0.1871, 0.3348, 0.6489], ["O", 0.3772, 0.2753, 0.7631], ["O", 0.6681, 0.3269, 0.958], ["O", 0.8246, 0.1569, 0.9593], ["O", 0.018, 0.0434, 0.6507], ["In", 0.0775, 0.2363, 0.7459], ["O", 0.9749, 0.0399, 0.9072], ["Hf", 0.6094, 0.9564, 0.8784], ["In", 0.8198, 0.3135, 0.932], ["O", 0.5178, 0.5195, 0.9563], ["O", 0.1664, 0.3325, 0.9598], ["O", 0.2951, 0.4745, 0.8368], ["O", 0.0076, 0.4984, 0.958], ["O", 0.3237, 0.2166, 0.8394], ["Hf", 0.1183, 0.4652, 0.823], ["Hf", 0.9578, 0.6052, 0.6764], ["Hf", 0.4545, 0.4947, 0.7333], ["O", 0.1108, 0.5788, 0.7894], ["O", 0.7073, 0.0251, 0.8393], ["O", 0.7448, 0.4228, 0.8481], ["O", 0.305, 0.743, 0.7503], ["O", 0.8297, 0.6438, 0.959], ["O", 0.1502, 0.6205, 0.6975], ["Hf", 0.9377, 0.8063, 0.8062], ["O", 0.4818, 0.0163, 0.9586], ["O", 0.4355, 0.7756, 0.8613], ["In", 0.6785, 0.7004, 0.6801], ["O", 0.5525, 0.1862, 0.8164], ["In", 0.6401, 0.4672, 0.9302], ["In", 0.998, 0.2179, 0.8808], ["In", 0.5881, 0.0172, 0.7979], ["O", 0.5356, 0.5187, 0.6502], ["O", 0.5256, 0.4318, 0.8184], ["O", 0.2224, 0.9097, 0.8627], ["O", 0.464, 0.9427, 0.7006]]}, "definitions": "The barrier for holes is the channel's valence edge less the insulator's, and that for electrons is the insulator's conduction edge less the channel's. By our own rule, the glass's valence edge passes over one filled level for every 20 anions, which in oxides usually puts it 0.2 to 0.7 eV under the highest, and with nitrogen can put it further. Its conduction edge passes over up to as many empty levels that are spread over fewer than ten atoms.", "run_times": ["r²SCAN and HSE06 on the channel's crystal (4 atoms): 11 s on 16 vCPUs (Intel Xeon).", "melt, quench and vibrations of the glass with PET-MAD, 6 runs (112 atoms): 2,584 to 2,791 s each on 4 vCPUs (AMD EPYC).", "r²SCAN relaxation of the glass in the DFT code, 6 runs (112 atoms): 167 to 700 s each on 16 vCPUs (AMD EPYC, Intel Xeon).", "levels of the glass in the DFT code, once with HSE06 and twice with dielectric-dependent PBE0, 6 runs (112 atoms): 450 to 1,529 s each on 16 vCPUs (AMD EPYC, Intel Xeon).", "melt and quench of the insulator on the channel with PET-MAD, 10 runs (289 atoms): 1,166 to 2,206 s each on 16 vCPUs (AMD EPYC).", "r²SCAN relaxation of the stack in the DFT code, 10 runs (379 atoms): 403 to 1,829 s each on 16 vCPUs (AMD EPYC, Intel Xeon)."]}